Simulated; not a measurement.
{"formula": "LiAsSe2", "space_group": "Cc", "property": "dielectric response", "method": {"name": "r²SCAN perturbation theory, at 0 K", "program": "dft", "known_error": "In our tests against measurements, in r²SCAN, electronic permittivities of main-group and closed-shell compounds were typically 4% too high (65 crystals), and static ones under 20 were 4% off (85, mostly measured at room temperature)."}, "notes": ["In our tests on crystals that have gaps under 1.5 eV and no Pb or Bi, the electronic permittivity was up to 40% off.", "The indices and the reflectance, at normal incidence, hold well below the gap and above the vibrations, and the polarisability is by Clausius and Mossotti's relation. A single permittivity is a mean over directions, and the single index and the reflectance follow from the mean electronic permittivity. The principal indices are listed lowest first, and the birefringence is their spread.", "Tensors have x along a and y in the plane of a and b, and a Born tensor is that of the atom at its site's listed position, with a row for each direction of the field. An element's sites are numbered in the structure's order.", "The listed frequencies are harmonic, at Γ and transverse, with each degenerate set given once. Stability away from Γ wasn't calculated.", "The static permittivity is for a cell that keeps its shape, so it leaves out any part from a piezoelectric strain."], "caution": "Some of these results are doubtful; see the notes after them.", "values": {"static_permittivity": 15.3, "electronic_permittivity": 9.4, "ionic_permittivity": 5.92, "refractive_index": 3.07, "principal_refractive_indices": [2.647, 3.206, 3.304], "birefringence": 0.656, "reflectance_below_the_gap": 0.258, "electronic_polarisability_Å3_per_formula_unit": 16.0, "static_permittivity_tensor": [[12.9, 0, -3.4], [0, 16.4, 0], [-3.4, 0, 16.7]], "electronic_permittivity_tensor": [[8.07, 0, -1.74], [0, 10.3, 0], [-1.74, 0, 9.85]], "born_charges_e": [{"site": "Li", "mean": 1.22, "tensor": [[1.19, 0.04, 0.01], [0.26, 1.24, 0.11], [0, 0.01, 1.24]]}, {"site": "As", "mean": 2.19, "tensor": [[2.25, 0.19, -0.72], [1.09, 2.11, 0.14], [-0.78, 0.8, 2.22]]}, {"site": "Se1", "mean": -1.46, "tensor": [[-2.1, -0.14, -0.28], [-0.64, -1.15, -0.15], [-0.05, 0.02, -1.12]]}, {"site": "Se2", "mean": -1.96, "tensor": [[-1.35, -0.01, 0.99], [0.03, -2.19, 0.66], [0.83, 0.97, -2.34]]}], "infrared_active_frequencies_cm-1": [63, 75, 78, 82, 96, 98, 108, 135, 136, 171, 175, 180, 185, 191, 196, 197, 203, 203, 233, 272, 282], "permittivity_that_each_adds": [0.0, 0.02, 0.05, 0.0, 0.02, 0.04, 0.11, 0.04, 0.03, 0.41, 1.38, 0.82, 0.01, 0.13, 0.93, 0.35, 0.68, 0.67, 0.01, 0.01, 0.22], "other_optical_frequencies_cm-1": [], "highest_polar_longitudinal_frequency_cm-1": 300}, "structure": {"cell": {"a": 12.48, "b": 5.612, "c": 5.637, "beta": 112.72}, "sites": [["Li", "4a", 0, 0.2323, 0], ["As", "4a", 0.2155, 0.283, 0.6711], ["Se", "4a", 0.0136, 0.2634, 0.5193], ["Se", "4a", 0.2574, 0.2869, 0.2768]], "relaxed_in": "r²SCAN", "starting_structure": "a measured one from the Crystallography Open Database"}, "ground_state": {"method": "r²SCAN", "program": "dft", "energy_above_hull_meV_per_atom": 0, "magnetic_order": "none"}, "notes_on_the_results": {"notes": ["The k-mesh may be coarse for the vibrations. It wasn't refined further, since a small error in their forces would change the static permittivity by under 4%.", "The least direct gap is only 1.04 eV in r²SCAN, whose gaps are usually too narrow, so the electronic permittivity and the figures that grow with it may be too large. In our tests r²SCAN's ε∞ was 7% above measurement in GaAs, but 29% in Cu₂O, whose band edge has d states.", "Of the 5.92 that the ions add to the mean permittivity, 1.38 comes from the vibration at 175 cm⁻¹ (kinetic energy 41% As, 31% Se and 27% Li), 0.93 from that at 196 cm⁻¹ (49% As and 43% Se) and 0.82 from that at 180 cm⁻¹ (86% Li and 13% Se). The lowest vibration that adds 0.1 or more is at 108 cm⁻¹ (83% Se and 12% As), and adds 0.11. The polar vibrations' mean frequency, weighted by what each adds and taken over inverse squares, is 183 cm⁻¹. That leaves out those under 98 cm⁻¹, which together add only 0.09.", "The lowest optical vibration's kinetic energy is 78% Se and 20% As, and the highest one's 54% As and 46% Se.", "The remaining notes are on the crystal's structure and ground state.", "Learned potentials relaxed some other structures of this formula and put them higher, and DFT didn't calculate them, so one may still be lower.", "At its size, the gap in r²SCAN is typically 20 to 40% too narrow, by our tests, and can be under half the real one."]}, "run_times": {"this_property": ["r²SCAN DFPT Γ-point phonons, permittivity and Born charges with their ground state (8 atoms, 128 k-points, 432-point k-mesh for the density and further k-points of its own for the field's response): 2.6 min on 16 vCPUs (AMD EPYC)."]}}